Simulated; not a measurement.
{"formula": "CsK2Yb(PO4)2", "space_group": "P-3m1", "property": "effective masses", "method": {"name": "r²SCAN without spin–orbit coupling or phonons, as the bare bands' conductivity masses, averaged over each edge's carriers at 300 K", "program": "The DFT code and BoltzTraP2 26.3.1"}, "notes": ["A carrier's mass is the harmonic mean over directions.", "The distance to the next band is the least at one k-point, among the states within 0.1 eV of the edge.", "A density-of-states mass is that of one band with both spins which would hold as many carriers.", "Spin–orbit coupling on its heavy atoms can change the masses markedly.", "The moments are held in their order, which a real crystal may have lost at 300 K. Another order, even of nearly the same energy, can halve or double a heavy mass.", "Values are capped at 50 mₑ. A heavier mass is only rough, and the interpolation's noise can make it far too light.", "The remaining notes are on the crystal's structure and ground state.", "r²SCAN binds trivalent Yb too weakly, by about 0.6 eV for each Yb atom beyond its usual error, and divalent YbCl₂ by 0.4, in our tests against measurement. It also puts Yb's filled 4f levels too high, which narrows the gap of a compound of divalent Yb or closes it.", "Beside the open 4f shell of trivalent Ce, Eu or Yb, the gap in r²SCAN usually opens at the 4f levels, and was 4 to 8 times too narrow in our tests on five oxides.", "With spin–orbit coupling a gap in r²SCAN is usually too narrow, so it needn't be nearer the real one than the gap without.", "r²SCAN can choose the wrong magnetic order, or give one to a crystal that really has none."], "caution": "Some of these results are doubtful; see the notes after them.", "structure": {"cell": {"a": 5.64, "c": 7.903}, "sites": [["Cs", "1a", 0, 0, 0], ["K", "2d", "1/3", "2/3", 0.2579], ["Yb", "1b", 0, 0, 0.5], ["P", "2d", "1/3", "2/3", 0.7296], ["O", "2d", "1/3", "2/3", 0.9209], ["O", "6i", 0.1845, 0.8155, 0.6607]], "relaxed_in": "r²SCAN", "starting_structure": "a measured one from the Crystallography Open Database"}, "values": {"electron_mass_mₑ": 27, "electron_masses_by_direction_mₑ": {"in the ab plane": 19, "along c": "over 50"}, "electron_density_of_states_mass_mₑ": 8.8, "effective_density_of_conduction_states_at_300_K_per_cm3": 6.5e+20, "conduction_bottom_at": "A", "distance_to_the_next_conduction_band_of_its_spin_eV": 4.8, "distance_to_the_conduction_bottom_of_the_other_spin_eV": 4.8, "hole_mass_mₑ": 9.9, "hole_masses_by_direction_mₑ": {"in the ab plane": 8.7, "along c": 13}, "hole_density_of_states_mass_mₑ": 9.9, "effective_density_of_valence_states_at_300_K_per_cm3": 7.9e+20, "valence_top_at": "L", "distance_to_the_next_valence_band_of_its_spin_eV": 0.0, "distance_to_the_valence_top_of_the_other_spin_eV": 0.14}, "ground_state": {"method": "r²SCAN", "program": "dft", "energy_above_hull_meV_per_atom": 0, "magnetic_order": "ferromagnetic", "kind_of_order_is_decided_in_this_method": false}, "notes_on_the_results": {"notes": ["Electrons, whose edge lies at A: 18.6 mₑ in the ab plane and 530 along c, with a harmonic mean of 27.5. Their density-of-states mass, that of one band with both spins which would hold as many carriers as all their valleys do, is 8.80 mₑ. At the edge's own wavevector, the next band of its spin lies 5.83 eV higher. Among the states within 0.1 eV of the edge, that vertical distance falls to about 4.80 eV. The other spin's edge lies about 4.80 eV higher.", "HSE06 puts the valence top at A, so the holes' masses may differ from these.", "The gap of these bands, 0.91 eV, is well under HSE06's, 4.40, so their edges may be other states than the real ones, or have other shapes.", "The remaining notes are on the crystal's structure and ground state.", "The magnetic order is undecided, since the lowest states are too close to rank with confidence.", "The gap depends on the order: in r²SCAN and on the same k-points, another state, with opposed spins and no net moment, has a gap that is 0.07 eV wider."], "on_the_method": {"known_error": "We have no test on magnets or on bands as narrow as its electrons' and holes', whose masses depend strongly on the functional, and whose real carriers often hop as small polarons."}}, "run_times": {"this_property": ["r²SCAN single point with band energies, 6 runs (14 atoms, 240 k-points, spin-polarised): from 19 s (bands at 1 k-point) to 43 s (bands at 320 k-points) on 16 vCPUs (AMD EPYC), summing to 3.1 min.", "BoltzTraP2, band interpolation and Boltzmann transport (14 atoms, 12 bands, 362 irreducible k-points): 8 s on 4 vCPUs (Intel Xeon).", "Together these used 50 vCPU-minutes."]}}